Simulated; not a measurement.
{"formula": "YbP", "space_group": "Fm-3m", "property": "relaxed structure and ground state", "method": {"name": "BLYP", "program": "dft", "in_general": "The crystal is relaxed with density functional theory in a plane-wave PAW code, using BLYP, a GGA functional, with spin. DFT starts from a learned potential's guess (PET-MAD or PET-OMat) where that lies near the starting structure, and from the starting structure too where the guess goes far. A few collinear magnetic orders are tried wherever a moment survives, and the relaxation keeps the starting symmetry unless such an order lowers it. All this is at 0 K, for perfectly ordered crystals, without zero-point energy, spin–orbit coupling, a Hubbard U or long-range dispersion forces."}, "notes": ["Yb's 4f electrons are in the valence. Functionals often place such levels poorly, and we haven't tested BLYP on them."], "structure": {"cell": {"a": 5.732}, "sites": [["Yb", "4a", 0, 0, 0], ["P", "4b", 0.5, 0.5, 0.5]], "relaxed_in": "BLYP", "starting_structure": "a calculated one from the Materials Project", "before_relaxation": {"space_group": "Fm-3m", "cell": {"a": 5.8}, "sites": [["Yb", "4a", 0, 0, 0], ["P", "4b", 0.5, 0.5, 0.5]]}}, "values": {"volume_Å3_per_atom": 23.55, "density_g_per_cm3": 7.19, "formation_energy_eV_per_atom": -1.202, "band_gap_eV": 0.0, "magnetic_order": "none"}, "notes_on_the_results": {"notes": ["Relaxed YbP: space group Fm-3m, 2 atoms in the primitive cell, 23.55 Å³ per atom, 7.19 g/cm³", "Neighbours: Yb has 6 P at 2.87 Å [YbP₆ octahedron]. P has 6 Yb at 2.87 Å.", "Formation energy: −1.202 eV per atom, from fcc Yb (space group Fm-3m) and black P (space group Cmce; measured enthalpies usually start from red P or else from white P, which lies higher).", "Magnetism: no moments. No lower state came from starting with parallel or opposed spins.", "Band gap (BLYP): none, so it is a metal. The density of states at the Fermi level, averaged over about 0.1 eV, is 1.62 per eV per atom."]}, "run_times": {"this_calculation": ["BLYP single point, 8 runs: from 2 s (2 atoms, 12×12×12 k-mesh, light settings) to 10 s (4 atoms, 864 k-points, spin-polarised, light settings) on 4 vCPUs, summing to 48 s.", "BLYP relaxation, 2 runs (2 atoms): 6 s (12×12×12 k-mesh, 5 steps) and 8 s (16×16×16 k-mesh, 4 steps) on 4 vCPUs (AMD EPYC).", "BLYP single point with band energies (2 atoms, 1,024 k-points, bands at 145 k-points): 2 s on 4 vCPUs (AMD EPYC).", "Together these used 4.3 vCPU-minutes."]}}